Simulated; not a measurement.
{"formula": "Mg2Pt4ZnSi3", "space_group": "P-4m2", "property": "optical response and colour of a metal", "method": {"name": "r²SCAN", "program": "dft", "known_error": "In our tests on 21 metals, its reflectance near 633 nm missed the measured one by 4 percentage points in the median, but by 19 to 28 in copper, TiN and AuAl₂, and in an earlier test by 38 in VN."}, "notes": ["The spectrum is that of independent particles, without local fields or spin–orbit coupling. The free electrons' damping isn't calculated, but taken as 0.1 eV. The transitions between bands are smeared by 0.1 eV, and their lifetimes, which would smooth peaks and dips, are left out.", "A reflectance is a flat surface's at normal incidence, and the colour is that of its mirror reflection in daylight. They and ε are means over polarisations. The film is free-standing and has that mean ε, and the sunlight is AM1.5G. The sphere is far smaller than the wavelength, and a value for a range is a mean over photon energy.", "The lowest plasmon is taken as the first energy at which ε₁ rises through zero with an ε₂ under 2, or under 5 if that zero is sharp. The strongest peak of energy loss can lie far higher. Over 8 eV ε₁ often grazes zero, so the plasmon can be many eV wide, and another zero could have counted. Its energy hasn't been tested against measurement."], "values": {"unscreened_plasma_energy_of_free_electrons_eV": 4.44, "least_unscreened_plasma_energy_over_polarisations_eV": 3.89, "polarisation_of_plasmon_and_onset": "across c", "lowest_plasmon_eV": 19.03, "interband_onset_eV": null, "reflectance_percent": {"450 nm": 55, "550 nm": 60, "633 nm": 62, "650 nm": 62}, "permittivity_at_633_nm": {"ε1": -8.5, "ε2": 18}, "interband_ε2": {"0.5 eV": 79, "0.75 eV": 61, "1 eV": 42, "1.25 eV": 33, "1.5 eV": 28, "2 eV": 18, "3 eV": 7.5, "5 eV": 7.0}, "plasmonic_quality_−ε1/ε2_at_633_nm": 0.46, "colour_CIELAB": {"L*": 82, "a*": 0, "b*": 4, "C*": 4}, "sunlight_absorbed_by_an_opaque_piece_percent": 35, "daylight_through_a_10_nm_film_percent": 27, "width_of_hyperbolic_range_eV": 0.0, "absorption_of_a_small_sphere_in_water_um2_per_um3": {"400 to 700 nm": 20, "700 to 1350 nm": 4.8}, "mean_interband_ε2_from_800_to_2500_nm": 46}, "structure": {"cell": {"a": 3.898, "c": 10.795}, "sites": [["Mg", "2g", 0, 0.5, 0.2702], ["Pt", "1a", 0, 0, 0], ["Pt", "1b", 0.5, 0.5, 0], ["Pt", "2g", 0, 0.5, 0.6506], ["Zn", "1c", 0.5, 0.5, 0.5], ["Si", "1d", 0, 0, 0.5], ["Si", "2g", 0, 0.5, 0.8637]], "relaxed_in": "r²SCAN", "starting_structure": "a calculated one from the Alexandria database"}, "ground_state": {"method": "r²SCAN", "program": "dft", "energy_above_hull_meV_per_atom": 100, "magnetic_order": "none"}, "notes_on_the_results": {"notes": ["The free electrons' plasma energy is 4.44 eV (4.7 across c and 3.9 along c). The plasmon is given for light polarised across c, where the crystal conducts best. That polarisation's ε₁ first rises through zero at 3.13 eV, but with an ε₂ of 7.8 that is too damped to count as a plasmon. The lowest zero that is sharp, or has little loss, is the plasmon at 19.03 eV.", "For light polarised across c, the ε₂ of the transitions between bands is already over 1 at 0.3 eV, the lowest energy that is looked at, so no onset is given. A clear window, in which it stays under 1 just above the plasmon, is looked for only where the plasmon lies under 5 eV.", "At 633 nm, by axis, ε is −4.2 + 17i across c and −17 + 22i along c. Depending on the polarisation, it reflects 56% across c and 72% along c, a contrast of 16 points.", "Between 0.5 and 5 eV, a small sphere of it in water absorbs with its most prominent peak at 3.44 eV, where its cross-section for each volume is 53 μm² per μm³ and ε is −3.4 + 4.2i for the polarisation that absorbs most. The sphere's plasmon needs ε₁ near −3.5 and a small ε₂.", "From 6.85 eV to 7.98 eV, ε₁ is negative for one polarisation and positive for another, and that is the widest of several such stretches. But to count as hyperbolic it has to be larger in size than ε₂ in both, and no such range is 0.05 eV wide. Within that stretch it comes nearest at 7.60 eV, where ε is 0.59 + 4.7i across c and −0.87 + 4.9i along c."]}, "run_times": {"this_property": ["r²SCAN single point with independent-particle optics (10 atoms, 384 k-points, 192-point k-mesh for the optics, 131 bands, k·p interpolation between the k-points): 2.1 min on 4 vCPUs (Intel Xeon)."]}}